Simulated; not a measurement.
{"formula": "Mg2Ge", "space_group": "Fm-3m", "property": "relaxed structure and ground state", "method": {"name": "SCAN", "program": "VASP 6.6.1", "in_general": "The crystal is relaxed with density functional theory in VASP, a plane-wave PAW code, using SCAN, a meta-GGA functional, with spin. DFT starts from a learned potential's guess (PET-MAD or PET-OMat) where that lies near the starting structure, and from the starting structure too where the guess goes far. A few collinear magnetic orders are tried wherever a moment survives, and the relaxation keeps the starting symmetry unless such an order lowers it. All this is at 0 K, for perfectly ordered crystals, without zero-point energy, spin–orbit coupling, a Hubbard U or long-range dispersion forces. VASP gives the energies, forces and stresses, and our own optimiser moves the atoms and the cell, with the stress corrected for the finite cutoff."}, "values": {"volume_Å3_per_atom": 21.26, "density_g_per_cm3": 3.16, "formation_energy_eV_per_atom": -0.319, "band_gap_eV": 0.37, "least_direct_gap_eV": 1.58, "magnetic_order": "none"}, "structure": {"cell": {"a": 6.342}, "sites": [["Mg", "8c", 0.25, 0.25, 0.25], ["Ge", "4a", 0, 0, 0]], "relaxed_in": "SCAN", "starting_structure": "a measured one from the Crystallography Open Database", "before_relaxation": {"space_group": "Fm-3m", "cell": {"a": 6.378}, "sites": [["Mg", "8c", 0.25, 0.25, 0.25], ["Ge", "4a", 0, 0, 0]]}}, "measured": ["Measured at an unlisted temperature: a = 6.378 Å (Wyckoff, Crystal Structures, volume 1, 1963; COD 9009014). That cell is probably in the old kX units, and so may be 0.2% too short. The relaxed volume is 1.7% smaller."], "notes_on_the_results": {"notes": ["Relaxed Mg₂Ge: space group Fm-3m, 3 atoms in the primitive cell, 21.26 Å³ per atom, 3.16 g/cm³", "Neighbours: Mg has 4 Ge at 2.75 Å and 6 Mg at 3.17 Å. Ge has 8 Mg at 2.75 Å [cube].", "Formation energy: −0.319 eV per atom, from hcp Mg (space group P6_3/mmc) and Ge (space group Fd-3m).", "Magnetism: no moments survive from a start with parallel spins.", "Band gap (SCAN): 0.37 eV, indirect, from Γ to X. The least direct gap is 1.58 eV, at Γ."]}, "run_times": {"this_calculation": ["The learned potential PET-MAD, first guess at the structure, which DFT may not use (3 atoms): 15 s on 4 vCPUs (AMD EPYC).", "VASP, SCAN single point, 2 runs (3 atoms): 51 s (7×7×7 k-mesh) and 65 s (4×4×4 k-mesh, spin-polarised, light settings) on 4 vCPUs.", "The learned potential PET-OMat, finite-difference Hessian to precondition DFT's relaxation (3 atoms): 11 s on 4 vCPUs (AMD EPYC).", "VASP, SCAN relaxation (3 atoms, 5×5×5 k-mesh, 3 steps): 3.1 min on 4 vCPUs (AMD EPYC).", "VASP, SCAN single point with band energies (3 atoms, 7×7×7 k-mesh, bands at 107 k-points): 4.9 min on 4 vCPUs (AMD EPYC).", "Together these used 41 vCPU-minutes."]}}